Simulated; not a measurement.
{"formula": "BaTe", "space_group": "Fm-3m", "property": "relaxed structure and ground state", "method": {"name": "r²SCAN", "program": "VASP 6.6.1", "in_general": "The crystal is relaxed with density functional theory in VASP, a plane-wave PAW code, using r²SCAN, a meta-GGA functional, with spin. DFT starts from a learned potential's guess (PET-MAD or PET-OMat) where that lies near the starting structure, and from the starting structure too where the guess goes far. A few collinear magnetic orders are tried wherever a moment survives, and the relaxation keeps the starting symmetry unless such an order lowers it. All this is at 0 K, for perfectly ordered crystals, without zero-point energy, spin–orbit coupling, a Hubbard U or long-range dispersion forces. VASP gives the energies, forces and stresses, and our own optimiser moves the atoms and the cell, with the stress corrected for the finite cutoff.", "caveats": ["Spin–orbit coupling, which is left out, may narrow this gap. In our tests on 257 tellurides, pooled over methods from PBE and r²SCAN to hybrids and G₀W₀, it took 0.2 eV off the gap in the median, and up to 0.6."]}, "values": {"volume_Å3_per_atom": 44.08, "density_g_per_cm3": 4.99, "formation_energy_eV_per_atom": -2.12, "cohesive_energy_eV_per_atom": 4.27, "band_gap_eV": 2.0, "least_direct_gap_eV": 2.36, "magnetic_order": "none"}, "structure": {"cell": {"a": 7.065}, "sites": [["Ba", "4a", 0, 0, 0], ["Te", "4b", 0.5, 0.5, 0.5]], "relaxed_in": "r²SCAN", "starting_structure": "a measured one from the Crystallography Open Database", "before_relaxation": {"space_group": "Fm-3m", "cell": {"a": 6.986}, "sites": [["Ba", "4a", 0, 0, 0], ["Te", "4b", 0.5, 0.5, 0.5]]}}, "measured": ["Measured at an unlisted temperature: a = 6.986 Å (Wyckoff, Crystal Structures, volume 1, 1963; COD 9008602). The relaxed volume is 3.4% larger."], "notes_on_the_results": {"notes": ["Relaxed BaTe: space group Fm-3m, 2 atoms in the primitive cell, 44.08 Å³ per atom, 4.99 g/cm³", "Neighbours: Ba has 6 Te at 3.53 Å [BaTe₆ octahedron]. Te has 6 Ba at 3.53 Å.", "Formation energy: −2.120 eV per atom, from bcc Ba (space group Im-3m) and trigonal Te (space group P3_121).", "Magnetism: no moments survive from a start with parallel spins.", "Band gap (r²SCAN): 2.00 eV, indirect, from Γ to X. The least direct gap is 2.36 eV, at X. Spin–orbit coupling, which is left out, may narrow this gap. In our tests on 257 tellurides, pooled over methods from PBE and r²SCAN to hybrids and G₀W₀, it took 0.2 eV off the gap in the median, and up to 0.6."]}, "run_times": {"this_calculation": ["VASP, r²SCAN single point (2 atoms, 4×4×4 k-mesh, spin-polarised, light settings): 20 s on 4 vCPUs (Intel Xeon).", "The learned potential PET-OMat, finite-difference Hessian to precondition DFT's relaxation, 2 runs (2 atoms): 6 to 7 s each on 4 vCPUs (AMD EPYC).", "VASP, r²SCAN relaxation, 2 runs (2 atoms, 3 steps): 49 s (4×4×4 k-mesh) and 60 s (6×6×6 k-mesh) on 4 vCPUs (Intel Xeon).", "VASP, r²SCAN single point with band energies (2 atoms, 5×5×5 k-mesh, bands at 65 k-points): 39 s on 4 vCPUs (Intel Xeon).", "Together these used 12 vCPU-minutes."]}}